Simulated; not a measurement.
{"formula": "BaNi2P4", "space_group": "I4/mmm", "property": "core-level shift in X-ray photoemission", "of": {"line": "Ba 3d", "reference": "barium, in space group 229"}, "method": {"name": "r²SCAN without spin–orbit coupling, with a core electron lifted to the Fermi level on one atom in a supercell of 28 atoms, and the valence electrons relaxed (ΔSCF). Our own script subtracts the reference crystal's result", "program": "VASP 6.6.1", "known_error": "In our tests on 43 lines of metals it missed the measured shifts by 0.3 eV on average, and Pd's and Pt's in intermetallics were about 0.6 too high."}, "notes": ["A positive shift is a higher binding energy than the reference's. The initial-state part is from the level's depth in the ground state, and the screening part is positive where the hole is screened less well than in the reference. Satellites, vibrations and surfaces are left out.", "The level's depth is from the crystal's own cell, and the screening part from two runs of the supercell with the same settings, with the hole and without. There the hole's atom is a species of its own, and the others may have softer PAW files.", "The reference was calculated at its measured structure."], "values": {"binding_energy_from_the_fermi_level_eV": 779.69, "binding_energy_shift_eV": -0.81, "initial_state_part_eV": -1.58, "screening_part_eV": 0.77, "counted_from": "the Fermi level", "reference_counted_from": "the Fermi level"}, "structure": {"cell": {"a": 6.538, "c": 5.744}, "sites": [["Ba", "2a", 0, 0, 0], ["Ni", "4d", 0, 0.5, 0.25], ["P", "8j", 0.257, 0.5, 0]], "relaxed_in": "r²SCAN", "starting_structure": "a calculated one from the Materials Project"}, "ground_state": {"method": "r²SCAN", "program": "our DFT code", "energy_above_hull_meV_per_atom": 0, "magnetic_order": "none"}, "run_times": {"this_property": ["VASP, r²SCAN ground state with its core levels, 2 runs: 29 s (1 atom, 15×15×15 k-mesh) and 3.2 min (7 atoms, 9×9×9 k-mesh) on 16 vCPUs.", "VASP, r²SCAN ΔSCF core-level binding energy from a ground state and a core-hole run, 2 runs: 4.6 min (28 atoms, 75 k-points) and 5.8 min (27 atoms, 3×3×3 k-mesh) on 16 vCPUs (AMD EPYC).", "Together these used 3.8 vCPU-hours.", "Its runs, timed or not, include those on its reference."]}}